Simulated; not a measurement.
{"formula": "Y2TeO6", "space_group": "P2_12_12_1", "property": "effective masses", "method": {"name": "r²SCAN without spin–orbit coupling or phonons, as the bare bands' conductivity masses, averaged over each edge's carriers at 300 K", "program": "The DFT code and BoltzTraP2 26.3.1", "known_error": "We have no test on bands as narrow as its holes', whose masses depend strongly on the functional, and whose real carriers often hop as small polarons, while in our tests the electrons' masses of 12 semiconductors were 8% off HSE06's."}, "notes": ["A carrier's mass is the harmonic mean over directions.", "The distance to the next band is the least at one k-point, among the states within 0.1 eV of the edge.", "Coordinates of k are in the reciprocal axes of the conventional cell.", "The remaining notes are on the crystal's structure and ground state.", "The gap in r²SCAN is typically 20 to 30% too narrow, by our tests."], "caution": "The crystal's structure or ground state is in some doubt; see the notes after the results.", "structure": {"cell": {"a": 5.264, "b": 9.074, "c": 9.944}, "sites": [["Y", "4a", 0.02, 0.1037, 0.4619], ["Y", "4a", 0.0381, 0.2173, 0.8649], ["Te", "4a", 0.0386, 0.4949, 0.352], ["O", "4a", 0.0858, 0.8452, 0.0289], ["O", "4a", 0.1676, 0.9482, 0.2985], ["O", "4a", 0.1824, 0.6402, 0.8214], ["O", "4a", 0.1874, 0.6402, 0.2386], ["O", "4a", 0.2321, 0.1139, 0.0701], ["O", "4a", 0.2428, 0.5853, 0.4944]], "relaxed_in": "r²SCAN", "starting_structure": "a measured one from the Crystallography Open Database"}, "values": {"electron_mass_mₑ": 0.64, "electron_masses_by_direction_mₑ": {"along a": 0.61, "along b": 0.64, "along c": 0.68}, "electron_density_of_states_mass_mₑ": 0.61, "effective_density_of_conduction_states_at_300_K_per_cm3": 1.2e+19, "conduction_bottom_at": "Γ", "distance_to_the_next_conduction_band_eV": 0.42, "hole_mass_mₑ": 19, "hole_masses_by_direction_mₑ": {"along c": 19, "along b": 19, "along a": 20}, "hole_density_of_states_mass_mₑ": 21, "effective_density_of_valence_states_at_300_K_per_cm3": 2.4e+21, "valence_top_at": "zone-boundary point k = (0, 0, 0.5)", "distance_to_the_next_valence_band_eV": 0.0}, "ground_state": {"method": "r²SCAN", "program": "dft", "energy_above_hull_meV_per_atom": 0, "magnetic_order": "none"}, "notes_on_the_results": {"notes": ["Two bands meet at the valence top.", "The remaining notes are on the crystal's structure and ground state.", "Learned potentials relaxed some other structures of this formula and put them higher, and DFT didn't calculate them, so one may still be lower."]}, "run_times": {"this_property": ["r²SCAN single point with band energies, 5 runs (36 atoms, 24 k-points): from 25 s (bands at 28 k-points) to 1.9 min (bands at 320 k-points) on 16 vCPUs (AMD EPYC), summing to 6.2 min.", "r²SCAN single point with band energies (36 atoms, 24 k-points, bands at 1 k-point): 26 s on 4 vCPUs (AMD EPYC).", "BoltzTraP2, band interpolation and Boltzmann transport (36 atoms, 12 bands, 258 irreducible k-points): 6 s on 4 vCPUs (AMD EPYC).", "Together these used 1.7 vCPU-hours."]}}